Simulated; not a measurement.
{"material": "amorphous SiO₂/largely crystalline HfO₂ with an oxide layer of 50% Tc and 50% Y, at 3.6×10¹⁴ cations/cm²", "family": "thinner and thicker dipole layers between amorphous silica and largely crystalline hafnia", "design": {"dopant": "Tc", "codopant": "Y", "share": 50, "cations": 4}, "added_cations_1e14_per_cm2": {"Tc": 1.81, "Y": 1.81}, "method": "Learned potentials made this structure. NEP89 quenched the two films, and PET-MAD relaxed them, and then, with every mass set to 25 u, melted the middle of the stack at 5000 K, held it at 3200 K for 4.5 ps, cooled it to 1400 K in 9 ps and then to 100 K, and relaxed it. r²SCAN at 500 eV (PAW, Γ point, dipole correction) then relaxed it for up to 12 steps, towards 0.12 eV/Å. Atoms tagged 0 stayed where the potentials put them, and those tagged 2 moved as one body. The undoped stacks' and crystalline oxides' values were calculated beforehand in the DFT code, with the same PAW files. A threshold shift is the vacuum step of a blank, which is the same stack with a layer of HfO₂, less this stack's. In trials with Tc alone, at eight cations a cell, no chain of bonds joined the silica to the hafnia in 8 of 11 cells. The shift of such a cell is that of two separate faces with the oxide between them, and not of a bonded gate stack. The blank's layer has as many cations as this one. What HSE06 adds to the blank is taken from a blank with eight. No cell was tested for whether bonds still join the silica to the hafnia.", "check_against_measurements": "At this dose the method failed its check. With La, Al and Y, mean shifts from the blank were 0.165 V off, where predicting no shift gives 0.166, though the three came out in the measured order. From the stack with no layer, which wasn't the check's zero, they were 0.05 V off. The measured values were interpolated or scaled from other doses, and the other elements and quantities are unchecked at this one. No measured shift was compared for Tc. Measured with Y alone, in other stacks: −0.14 V for 0.1 nm of its oxide, and −0.22 V for 0.7 nm (Zheng et al., IEEE Transactions on Electron Devices, 2022).", "limits": "There is no silicon channel, gate metal or fixed charge, and the layer was put at the interface by hand. The potentials have no explicit long-range electrostatics. PET-MAD's energies favour large dipoles more than r²SCAN's do, so it probably exaggerates differences between layers. The slab's free faces can set its gap. The melt's height is fixed by an assumed volume for each oxide, which the added thickness mostly repeats.", "note": "This is one small glass. Its step scatters from glass to glass by 0.6 to 1.2 V, depending on the layer, so only the mean of many is a prediction. A state's shares are as the DFT code divides it among the atoms, and another division would give other shares.", "zero_of_the_shifts": "The blank only adds HfO₂ to HfO₂, which should shift nothing, yet its vacuum step lies 0.21 ± 0.05 V from that of the stack with no layer, for an unknown cause. So the zero of these shifts is unsure by about that much, and those from the blank were mostly more negative than the measured ones.", "threshold_shift_of_all_cells_V": {"mean": -0.266, "standard_error": 0.083, "cells": 114, "mean_from_the_stack_with_no_layer": -0.044}, "r2SCAN": {"vacuum_step_hafnia_less_silica_eV": -0.747, "slab_gap_eV": 1.253, "highest_filled_state_shares": {"Si": 0.0, "O": 0.95, "Hf": 0.04, "Tc": 0.0, "Y": 0.0}, "lowest_empty_state_shares": {"Si": 0.0, "O": 0.48, "Hf": 0.01, "Tc": 0.5, "Y": 0.01}, "threshold_shift_V": -1.074, "largest_force_left_eV_per_angstrom": 0.635, "dopants": {"Tc": {"effective_coordination_number": 4.02, "oxygen_bond_angstrom": 1.734, "share_of_its_oxygens_on_Si": 0.11, "share_of_its_oxygens_on_Hf": 0.56}, "Y": {"effective_coordination_number": 5.01, "oxygen_bond_angstrom": 2.255, "share_of_its_oxygens_on_Si": 0.18, "share_of_its_oxygens_on_Hf": 0.73}}, "Si_O_Si_bridges": 46, "oxygens_on_one_Si": 4, "O_O_bonds": 0}, "structure_from_the_learned_potentials": {"cell_angstrom": [10.5, 10.5, 29.0], "elements": "Si Si Si O O O O O Si O O O O O O O O O Si O Si O O O Si O O O O O Si O Si O O Si Si O Si Si Si O O O Si O O O Si O O Si O Si Si O O O O O O O O Si O O O Si Si O Si Si Hf O O Hf Hf O Hf O O O O O O Hf O Hf O Hf Hf O O Hf Hf O O O O Hf O O Hf O O O O Hf Hf Hf O Hf O O O O O Hf O O O O O Hf O Hf Hf O Hf O O O Hf O Hf O O O O O Hf O O O Tc O O Tc O O O O O Y O O O Y", "tags": "10100011001001011011010010101011010110001111011001101101000110010101100012212221222112122222121212221112112111221111212111212122111122222121112111111111111111", "positions_angstrom": [[5.44, 9.416, 11.017], [5.356, 6.507, 6.041], [5.497, 1.632, 9.367], [4.18, 5.397, 5.88], [1.628, 4.806, 5.808], [1.114, 8.47, 7.975], [4.985, 2.669, 10.485], [7.31, 3.855, 11.074], [8.049, 5.33, 6.253], [6.78, 2.412, 8.706], [9.158, 10.438, 12.435], [6.089, 2.103, 6.189], [2.906, 4.525, 8.104], [2.355, 3.641, 12.254], [0.042, 10.028, 6.176], [1.013, 6.185, 17.82], [6.371, 3.433, 15.023], [6.75, 5.894, 5.448], [3.274, 5.505, 9.363], [6.654, 9.539, 12.107], [1.043, 8.726, 6.383], [5.475, 8.152, 9.976], [2.514, 9.02, 5.824], [9.442, 9.755, 8.509], [0.26, 1.921, 9.638], [4.476, 9.098, 7.727], [4.003, 9.27, 11.814], [7.927, 3.803, 6.761], [3.089, 1.094, 12.189], [8.487, 1.21, 6.958], [8.876, 3.793, 10.672], [1.32, 3.116, 9.8], [0.017, 8.71, 9.133], [10.246, 4.17, 11.568], [3.513, 2.834, 6.167], [2.92, 2.386, 13.102], [0.175, 10.206, 11.791], [0.571, 7.324, 5.722], [4.574, 1.642, 6.54], [4.758, 7.742, 8.561], [5.662, 4.051, 10.993], [0.586, 1.015, 10.939], [5.681, 0.233, 10.117], [6.507, 5.394, 16.894], [0.358, 5.767, 6.162], [9.226, 2.394, 9.939], [0.43, 9.083, 10.648], [5.62, 6.753, 7.624], [9.351, 6.058, 8.687], [2.058, 5.444, 10.463], [8.836, 4.942, 9.611], [4.083, 9.208, 6.146], [4.739, 5.158, 10.153], [1.329, 4.118, 11.072], [9.804, 0.37, 7.38], [9.68, 7.38, 9.486], [4.896, 7.964, 5.422], [0.142, 5.61, 7.782], [4.504, 1.344, 8.145], [7.531, 10.072, 14.543], [5.495, 4.099, 12.602], [0.369, 1.413, 8.085], [4.37, 0.25, 5.723], [5.897, 2.848, 13.614], [9.456, 5.36, 5.426], [6.818, 1.591, 13.012], [3.315, 7.041, 8.728], [3.034, 10.1, 12.837], [7.566, 0.068, 13.005], [8.207, 6.273, 7.573], [3.06, 4.377, 6.481], [7.349, 2.369, 7.17], [4.552, 9.425, 16.113], [9.795, 5.125, 23.522], [6.298, 7.932, 23.577], [8.484, 9.946, 16.288], [1.048, 9.083, 23.146], [9.797, 10.375, 23.523], [8.046, 3.833, 23.151], [2.772, 6.25, 19.884], [1.047, 7.613, 21.756], [1.045, 5.089, 21.564], [2.795, 5.126, 23.518], [9.07, 5.974, 17.007], [10.096, 8.736, 16.348], [2.797, 1.25, 22.048], [1.34, 8.801, 18.338], [8.049, 9.082, 23.151], [6.294, 2.683, 23.578], [6.296, 1.246, 22.053], [1.046, 3.833, 23.146], [8.044, 2.362, 21.764], [2.91, 2.805, 16.378], [2.797, 6.499, 22.048], [6.129, 7.589, 18.167], [4.555, 10.339, 21.565], [2.543, 4.971, 15.109], [2.798, 7.936, 23.573], [4.552, 5.09, 21.566], [4.547, 3.833, 23.148], [1.094, 1.127, 17.936], [9.736, 9.108, 19.621], [0.894, 10.34, 19.56], [8.047, 7.612, 21.762], [8.519, 3.299, 16.585], [2.476, 3.67, 19.405], [8.046, 5.086, 21.568], [2.729, 7.255, 17.86], [9.998, 7.619, 18.231], [3.046, 2.136, 18.208], [4.549, 7.614, 21.76], [9.794, 1.247, 22.05], [4.297, 2.494, 13.966], [4.778, 3.241, 18.269], [5.518, 7.75, 16.225], [6.348, 8.837, 19.854], [8.046, 10.337, 21.568], [9.746, 2.09, 17.869], [6.296, 5.123, 23.525], [3.682, 0.291, 17.456], [5.951, 6.125, 19.599], [8.155, 5.37, 14.542], [1.045, 10.338, 21.564], [7.89, 10.073, 19.505], [9.8, 7.935, 23.574], [4.816, 10.207, 19.334], [4.55, 9.083, 23.148], [1.044, 2.362, 21.756], [0.839, 4.954, 19.479], [3.584, 10.075, 14.356], [9.92, 0.81, 15.978], [9.991, 3.635, 19.051], [6.298, 6.497, 22.052], [4.547, 2.364, 21.758], [9.796, 6.498, 22.049], [6.297, 10.373, 23.526], [2.798, 10.376, 23.516], [0.108, 4.289, 14.272], [2.795, 2.685, 23.572], [9.953, 6.433, 19.888], [4.346, 4.895, 19.45], [2.894, 0.743, 19.882], [9.797, 2.685, 23.575], [9.798, 1.097, 19.857], [1.361, 3.72, 15.229], [4.206, 8.357, 18.661], [0.561, 3.557, 16.737], [8.018, 4.916, 16.15], [4.0, 5.727, 17.604], [1.367, 9.84, 12.902], [8.244, 0.718, 17.855], [6.022, 9.899, 17.528], [1.718, 2.165, 14.234], [4.622, 4.145, 16.176], [6.312, 0.946, 19.926], [2.8, 8.39, 16.203], [8.053, 8.368, 17.877], [1.299, 10.116, 16.132]]}, "structure_after_r2SCAN": {"cell_angstrom": [10.5, 10.5, 29.0], "elements": "Si Si Si O O O O O Si O O O O O O O O O Si O Si O O O Si O O O O O Si O Si O O Si Si O Si Si Si O O O Si O O O Si O O Si O Si Si O O O O O O O O Si O O O Si Si O Si Si Hf O O Hf Hf O Hf O O O O O O Hf O Hf O Hf Hf O O Hf Hf O O O O Hf O O Hf O O O O Hf Hf Hf O Hf O O O O O Hf O O O O O Hf O Hf Hf O Hf O O O Hf O Hf O O O O O Hf O O O Tc O O Tc O O O O O Y O O O Y", "tags": "10100011001001011011010010101011010110001111011001101101000110010101100012212221222112122222121212221112112111221111212111212122111122222121112111111111111111", "positions_angstrom": [[5.412, 9.384, 10.967], [5.356, 6.507, 6.041], [5.499, 1.625, 9.365], [4.18, 5.397, 5.88], [1.628, 4.806, 5.808], [1.114, 8.47, 7.975], [4.977, 2.658, 10.478], [7.29, 3.879, 11.07], [8.049, 5.33, 6.253], [6.78, 2.412, 8.706], [9.124, 10.424, 12.358], [6.089, 2.103, 6.189], [2.906, 4.525, 8.104], [2.312, 3.59, 12.218], [0.042, 10.028, 6.176], [0.74, 5.899, 17.689], [6.226, 3.265, 15.029], [6.75, 5.894, 5.448], [3.269, 5.505, 9.366], [6.644, 9.475, 12.01], [1.043, 8.726, 6.383], [5.502, 8.118, 9.948], [2.514, 9.02, 5.824], [9.442, 9.755, 8.509], [0.24, 1.928, 9.635], [4.476, 9.098, 7.727], [3.955, 9.208, 11.713], [7.927, 3.803, 6.761], [3.066, 1.009, 12.12], [8.487, 1.21, 6.958], [8.854, 3.804, 10.668], [1.29, 3.129, 9.778], [0.017, 8.71, 9.133], [10.225, 4.197, 11.55], [3.513, 2.834, 6.167], [2.813, 2.289, 13.038], [0.152, 10.202, 11.763], [0.571, 7.324, 5.722], [4.574, 1.642, 6.54], [4.758, 7.742, 8.561], [5.642, 4.041, 11.002], [0.575, 1.015, 10.926], [5.646, 0.215, 10.09], [6.322, 5.174, 16.83], [0.358, 5.767, 6.162], [9.208, 2.396, 9.947], [0.46, 9.084, 10.63], [5.62, 6.753, 7.624], [9.351, 6.058, 8.687], [2.048, 5.447, 10.458], [8.827, 4.924, 9.578], [4.083, 9.208, 6.146], [4.724, 5.149, 10.159], [1.302, 4.124, 11.054], [9.804, 0.37, 7.38], [9.68, 7.379, 9.487], [4.896, 7.964, 5.422], [0.142, 5.61, 7.782], [4.504, 1.344, 8.145], [7.466, 9.932, 14.387], [5.465, 4.042, 12.608], [0.369, 1.413, 8.085], [4.37, 0.25, 5.723], [5.799, 2.747, 13.575], [9.456, 5.36, 5.426], [6.739, 1.522, 12.95], [3.315, 7.041, 8.728], [3.006, 10.017, 12.775], [7.521, 0.013, 12.913], [8.207, 6.273, 7.573], [3.06, 4.377, 6.481], [7.349, 2.369, 7.17], [4.296, 9.133, 16.055], [9.486, 4.835, 23.412], [5.989, 7.642, 23.467], [8.051, 9.661, 16.261], [0.739, 8.793, 23.036], [9.488, 10.085, 23.413], [7.736, 3.542, 23.041], [2.492, 6.036, 19.745], [0.738, 7.323, 21.646], [0.736, 4.799, 21.454], [2.486, 4.835, 23.407], [8.867, 5.709, 16.82], [9.733, 8.491, 16.292], [2.488, 0.959, 21.937], [1.067, 8.486, 18.28], [7.739, 8.792, 23.04], [5.984, 2.392, 23.468], [5.986, 0.956, 21.943], [0.737, 3.543, 23.036], [7.735, 2.072, 21.654], [2.685, 2.55, 16.249], [2.488, 6.209, 21.938], [5.835, 7.21, 17.971], [4.246, 10.048, 21.455], [2.244, 4.813, 15.121], [2.488, 7.645, 23.463], [4.243, 4.799, 21.456], [4.238, 3.543, 23.038], [0.867, 0.82, 17.789], [9.451, 8.827, 19.522], [0.614, 10.06, 19.446], [7.738, 7.322, 21.652], [8.321, 3.058, 16.476], [2.214, 3.411, 19.304], [7.736, 4.796, 21.457], [2.42, 7.009, 17.672], [9.716, 7.329, 18.138], [2.8, 1.87, 18.1], [4.24, 7.323, 21.649], [9.485, 0.957, 21.94], [4.186, 2.436, 13.908], [4.499, 3.035, 18.15], [5.178, 7.404, 16.018], [6.002, 8.546, 19.644], [7.736, 10.047, 21.458], [9.484, 1.78, 17.772], [5.987, 4.833, 23.415], [3.677, 0.151, 17.466], [5.647, 5.871, 19.522], [7.946, 5.086, 14.389], [0.736, 10.048, 21.454], [7.597, 9.723, 19.427], [9.49, 7.644, 23.464], [4.498, 9.927, 19.307], [4.241, 8.793, 23.038], [0.735, 2.072, 21.646], [0.556, 4.672, 19.36], [3.591, 9.914, 14.263], [9.565, 0.583, 15.922], [9.722, 3.355, 18.938], [5.989, 6.206, 21.941], [4.238, 2.074, 21.648], [9.486, 6.208, 21.939], [5.988, 10.083, 23.416], [2.489, 10.086, 23.406], [-0.141, 3.876, 14.251], [2.485, 2.395, 23.462], [9.672, 6.136, 19.777], [4.041, 4.658, 19.355], [2.582, 0.474, 19.789], [9.488, 2.394, 23.465], [9.568, 0.831, 19.759], [1.163, 3.476, 15.228], [3.977, 8.186, 18.285], [0.362, 3.313, 16.735], [7.799, 4.649, 16.002], [3.799, 5.537, 17.507], [1.32, 9.801, 12.893], [7.987, 0.436, 17.848], [5.997, 9.573, 17.118], [1.592, 1.992, 14.097], [4.399, 3.949, 16.105], [6.002, 0.628, 19.798], [2.429, 8.212, 16.053], [7.758, 7.958, 17.827], [0.854, 9.841, 15.942]]}, "run_times": ["melt and quench of 2 cells with the learned potential PET-MAD, 64 runs (158 atoms): 2,080 to 5,128 s each on 4 vCPUs (AMD EPYC, Intel Xeon).", "r²SCAN relaxation, 128 runs (158 atoms): 125 to 677 s each on 16 vCPUs (AMD EPYC, Intel Xeon).", "HSE06 single point, 3 runs (158 atoms): 720 to 1,061 s each on 16 vCPUs (AMD EPYC)."]}